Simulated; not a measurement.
{"formula": "HfFe4Al8", "space_group": "I4/mmm", "property": "magnetic moments under pressure", "method": {"name": "r²SCAN, from cells of slightly less and more volume with the shape and atoms relaxed, at 0 K", "program": "dft", "known_error": "In our tests of r²SCAN on three strongly magnetic metals, the net moment's fall with pressure was within 12% of the measured one in two of them, but three times too small in YFe₂, and in 29 crystals whose d ln m/d ln V was 1 or more, another meta-GGA found no magnetic order in half, and typically differed by a factor of two in the rest."}, "notes": ["The values leave out spin–orbit coupling.", "The remaining notes are on the crystal's structure and ground state.", "r²SCAN can give a metal moments that are too large, or that the real one lacks, and can choose the wrong order."], "values": {"log_moment_slope_with_log_volume": 1.72, "hydrostatic_bulk_modulus_GPa": 131}, "structure": {"cell": {"a": 8.576, "c": 4.941}, "sites": [["Hf", "2a", 0, 0, 0], ["Fe", "8f", 0.25, 0.25, 0.25], ["Al", "8i", 0.3382, 0, 0], ["Al", "8j", 0.2847, 0.5, 0]], "relaxed_in": "r²SCAN", "starting_structure": "a calculated one from the Materials Project"}, "ground_state": {"method": "r²SCAN", "program": "dft", "energy_above_hull_meV_per_atom": 0, "magnetic_order": "ferromagnetic"}, "notes_on_the_results": {"notes": ["With 2% less and more volume (steps of 0.02 in ln V), and the shape and atoms relaxed, in the same magnetic order, the pressure changes by +2.76 and −2.49 GPa, which is a bulk modulus of 131 GPa. Each 1% of volume changes a by 0.34% and c by 0.32%.", "The integral of the spin density's size, which is 0.71 μB per atom, changes by −3.36% when squeezed and by +3.53% when stretched, so d ln m/d ln V is 1.72. The net moment changes by −0.188 and +0.216 μB per formula unit."]}, "run_times": {"this_property": ["r²SCAN relaxation in a fixed cell, 5 runs (13 atoms, 500 k-points, spin-polarised): from 18 s to 24 s (both of those: 3 steps) on 16 vCPUs (AMD EPYC), summing to 1.7 min."]}}